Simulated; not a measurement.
{"series": "Ions by the loss of H from GeH₄₋ₙ(OMe)ₙ, in the gas", "what_changes": "the number of H ligands that OMe replaces, n", "about": "These values are gathered from the members' own records, and the series may have further members that aren't given here. A pair of members is compared in the methods that have both. The methods disagree on it if two put it in opposite orders, each by more than any stated margin, and it's otherwise too close to tell if one is within that margin. Signs are counted likewise. A percentage is null where the mean size is within the margin. Agreement between methods doesn't show that they're right.", "quantities": [{"quantity": "the threshold at 0 K of dissociative attachment, with the electron on what is lost, in eV", "methods_and_checks": ["A threshold is the least energy that an electron has to bring for the parts at rest, with no barrier or resonance calculated, and a negative one means that the step gives out energy. Single points in PySCF, in a triple-zeta basis with diffuse functions (quadruple zeta for CCSD(T)), on ωB97X-D3(BJ) structures, with a shared spin–orbit shift and, unless the value is vertical, zero-point energy. A member may never have been made. Each ion has the lowest form that any start reached. Other isomers weren't searched for, and may lie lower. Thresholds of attachment aren't checked against measurements."], "members": [{"member": "e⁻ + GeH4 → GeH3 + H⁻", "ωB97M-V": 2.79, "PBE0-D3(BJ)": 2.88, "r²SCAN-D4": 2.8, "B2GP-PLYP-D3(BJ)": 3.01, "CCSD(T)": 2.88}, {"member": "e⁻ + GeH3(OMe) → GeH2(OMe) + H⁻", "ωB97M-V": 2.71, "PBE0-D3(BJ)": 2.78, "r²SCAN-D4": 2.69, "B2GP-PLYP-D3(BJ)": 2.94, "CCSD(T)": 2.84}, {"member": "e⁻ + GeH2(OMe)2 → GeH(OMe)2 + H⁻", "ωB97M-V": 2.71, "PBE0-D3(BJ)": 2.77, "r²SCAN-D4": 2.66, "B2GP-PLYP-D3(BJ)": 2.94, "CCSD(T)": 2.87}, {"member": "e⁻ + GeH(OMe)3 → Ge(OMe)3 + H⁻", "ωB97M-V": 2.7, "PBE0-D3(BJ)": 2.73, "r²SCAN-D4": 2.59, "B2GP-PLYP-D3(BJ)": 2.92, "CCSD(T)": 2.85}], "agreement": {"margin": 0.05, "all methods": {"on_each_member's_sign": {"agree": 4, "disagree": 0}, "on_each_pair's_order": {"agree": 0, "disagree": 0, "too_close_to_tell": 6}}, "PBE0-D3(BJ) against ωB97M-V": {"on_each_member's_sign": {"agree": 4, "disagree": 0}, "on_each_pair's_order": {"agree": 3, "disagree": 0, "too_close_to_tell": 3}, "mean_difference": 0.0625, "mean_absolute_difference_as_percent_of_the_mean_size": 2.3, "mean_absolute_difference_in_changes_between_members_as_percent_of_their_mean_size": null}, "r²SCAN-D4 against ωB97M-V": {"on_each_member's_sign": {"agree": 4, "disagree": 0}, "on_each_pair's_order": {"agree": 3, "disagree": 0, "too_close_to_tell": 3}, "mean_difference": -0.0425, "mean_absolute_difference_as_percent_of_the_mean_size": 1.7, "mean_absolute_difference_in_changes_between_members_as_percent_of_their_mean_size": null}, "B2GP-PLYP-D3(BJ) against ωB97M-V": {"on_each_member's_sign": {"agree": 4, "disagree": 0}, "on_each_pair's_order": {"agree": 3, "disagree": 0, "too_close_to_tell": 3}, "mean_difference": 0.225, "mean_absolute_difference_as_percent_of_the_mean_size": 8.2, "mean_absolute_difference_in_changes_between_members_as_percent_of_their_mean_size": null}, "CCSD(T) against ωB97M-V": {"on_each_member's_sign": {"agree": 4, "disagree": 0}, "on_each_pair's_order": {"agree": 0, "disagree": 0, "too_close_to_tell": 6}, "mean_difference": 0.132, "mean_absolute_difference_as_percent_of_the_mean_size": 4.9, "mean_absolute_difference_in_changes_between_members_as_percent_of_their_mean_size": null}}}, {"quantity": "the threshold at 0 K of dissociative ionisation, in eV", "methods_and_checks": ["A threshold is the least energy that an electron has to bring for the parts at rest, with no barrier or resonance calculated, and a negative one means that the step gives out energy. Single points in PySCF, in a triple-zeta basis with diffuse functions (quadruple zeta for CCSD(T)), on ωB97X-D3(BJ) structures, with a shared spin–orbit shift and, unless the value is vertical, zero-point energy. A member may never have been made. Each ion has the lowest form that any start reached. Other isomers weren't searched for, and may lie lower. The check that follows covers only the members that are marked as within it. On 16 measured thresholds of dissociative ionisation (of halomethanes, three hydrides and three carbonyls), ωB97M-V is off by a mean of 0.25 eV (2.1%), which passes the limit of 3% that was set beforehand, as do its trends."], "members": [{"member": "e⁻ + GeH4 → GeH3⁺ + H + 2 e⁻", "ωB97M-V": 11.45, "PBE0-D3(BJ)": 11.47, "r²SCAN-D4": 11.63, "B2GP-PLYP-D3(BJ)": 11.42, "CCSD(T)": 11.58}, {"member": "e⁻ + GeH3(OMe) → GeH2(OMe)⁺ + H + 2 e⁻", "ωB97M-V": 10.73, "PBE0-D3(BJ)": 10.69, "r²SCAN-D4": 10.76, "B2GP-PLYP-D3(BJ)": 10.65, "CCSD(T)": 10.79}, {"member": "e⁻ + GeH2(OMe)2 → GeH(OMe)2⁺ + H + 2 e⁻", "ωB97M-V": 10.51, "PBE0-D3(BJ)": 10.44, "r²SCAN-D4": 10.47, "B2GP-PLYP-D3(BJ)": 10.39, "CCSD(T)": 10.55}, {"member": "e⁻ + GeH(OMe)3 → Ge(OMe)3⁺ + H + 2 e⁻", "ωB97M-V": 10.54, "PBE0-D3(BJ)": 10.44, "r²SCAN-D4": 10.46, "B2GP-PLYP-D3(BJ)": 10.4, "CCSD(T)": 10.54}], "agreement": {"margin": 0.05, "all methods": {"on_each_member's_sign": {"agree": 4, "disagree": 0}, "on_each_pair's_order": {"agree": 5, "disagree": 0, "too_close_to_tell": 1}}, "PBE0-D3(BJ) against ωB97M-V": {"on_each_member's_sign": {"agree": 4, "disagree": 0}, "on_each_pair's_order": {"agree": 5, "disagree": 0, "too_close_to_tell": 1}, "mean_difference": -0.0475, "mean_absolute_difference_as_percent_of_the_mean_size": 0.5, "mean_absolute_difference_in_changes_between_members_as_percent_of_their_mean_size": 13.0}, "r²SCAN-D4 against ωB97M-V": {"on_each_member's_sign": {"agree": 4, "disagree": 0}, "on_each_pair's_order": {"agree": 5, "disagree": 0, "too_close_to_tell": 1}, "mean_difference": 0.0225, "mean_absolute_difference_as_percent_of_the_mean_size": 0.8, "mean_absolute_difference_in_changes_between_members_as_percent_of_their_mean_size": 28.2}, "B2GP-PLYP-D3(BJ) against ωB97M-V": {"on_each_member's_sign": {"agree": 4, "disagree": 0}, "on_each_pair's_order": {"agree": 5, "disagree": 0, "too_close_to_tell": 1}, "mean_difference": -0.0925, "mean_absolute_difference_as_percent_of_the_mean_size": 0.9, "mean_absolute_difference_in_changes_between_members_as_percent_of_their_mean_size": 12.3}, "CCSD(T) against ωB97M-V": {"on_each_member's_sign": {"agree": 4, "disagree": 0}, "on_each_pair's_order": {"agree": 5, "disagree": 0, "too_close_to_tell": 1}, "mean_difference": 0.0575, "mean_absolute_difference_as_percent_of_the_mean_size": 0.5, "mean_absolute_difference_in_changes_between_members_as_percent_of_their_mean_size": 13.6}}}, {"quantity": "the threshold at 0 K of dissociative attachment, with the electron on what remains, in eV", "methods_and_checks": ["A threshold is the least energy that an electron has to bring for the parts at rest, with no barrier or resonance calculated, and a negative one means that the step gives out energy. Single points in PySCF, in a triple-zeta basis with diffuse functions (quadruple zeta for CCSD(T)), on ωB97X-D3(BJ) structures, with a shared spin–orbit shift and, unless the value is vertical, zero-point energy. A member may never have been made. Each ion has the lowest form that any start reached. Other isomers weren't searched for, and may lie lower. Thresholds of attachment aren't checked against measurements."], "members": [{"member": "e⁻ + GeH4 → GeH3⁻ + H", "ωB97M-V": 1.92, "PBE0-D3(BJ)": 1.88, "r²SCAN-D4": 1.9, "B2GP-PLYP-D3(BJ)": 2.0, "CCSD(T)": 2.0}, {"member": "e⁻ + GeH3(OMe) → GeH2(OMe)⁻ + H", "ωB97M-V": 1.62, "PBE0-D3(BJ)": 1.61, "r²SCAN-D4": 1.61, "B2GP-PLYP-D3(BJ)": 1.71, "CCSD(T)": 1.72}, {"member": "e⁻ + GeH2(OMe)2 → GeH(OMe)2⁻ + H", "ωB97M-V": 1.32, "PBE0-D3(BJ)": 1.33, "r²SCAN-D4": 1.34, "B2GP-PLYP-D3(BJ)": 1.41, "CCSD(T)": 1.45}, {"member": "e⁻ + GeH(OMe)3 → Ge(OMe)3⁻ + H", "ωB97M-V": 0.85, "PBE0-D3(BJ)": 0.88, "r²SCAN-D4": 0.86, "B2GP-PLYP-D3(BJ)": 0.95, "CCSD(T)": 1.0}], "agreement": {"margin": 0.05, "all methods": {"on_each_member's_sign": {"agree": 4, "disagree": 0}, "on_each_pair's_order": {"agree": 6, "disagree": 0}}, "PBE0-D3(BJ) against ωB97M-V": {"on_each_member's_sign": {"agree": 4, "disagree": 0}, "on_each_pair's_order": {"agree": 6, "disagree": 0}, "mean_difference": -0.0025, "mean_absolute_difference_as_percent_of_the_mean_size": 1.6, "mean_absolute_difference_in_changes_between_members_as_percent_of_their_mean_size": 6.6}, "r²SCAN-D4 against ωB97M-V": {"on_each_member's_sign": {"agree": 4, "disagree": 0}, "on_each_pair's_order": {"agree": 6, "disagree": 0}, "mean_difference": 0.0, "mean_absolute_difference_as_percent_of_the_mean_size": 1.1, "mean_absolute_difference_in_changes_between_members_as_percent_of_their_mean_size": 4.0}, "B2GP-PLYP-D3(BJ) against ωB97M-V": {"on_each_member's_sign": {"agree": 4, "disagree": 0}, "on_each_pair's_order": {"agree": 6, "disagree": 0}, "mean_difference": 0.09, "mean_absolute_difference_as_percent_of_the_mean_size": 6.3, "mean_absolute_difference_in_changes_between_members_as_percent_of_their_mean_size": 1.7}, "CCSD(T) against ωB97M-V": {"on_each_member's_sign": {"agree": 4, "disagree": 0}, "on_each_pair's_order": {"agree": 6, "disagree": 0}, "mean_difference": 0.115, "mean_absolute_difference_as_percent_of_the_mean_size": 8.1, "mean_absolute_difference_in_changes_between_members_as_percent_of_their_mean_size": 6.8}}}]}